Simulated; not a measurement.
{"formula": "Ti5Si4", "space_group": "Pnma", "property": "a calculation that gave no result", "of": {"calculation": "the Boltzmann equation for a metal", "settings": {"spin-orbit": false, "functional": "PBEsol"}}, "method": {"name": "An attempt at harmonic phonons and their coupling to the electrons by linear response in PBEsol, without spin–orbit coupling, and then at the Boltzmann equation", "program": "dft"}, "structure": {"cell": {"a": 6.488, "b": 12.638, "c": 6.62}, "sites": [["Ti", "4c", 0.1643, 0.25, 0.0039], ["Ti", "8d", 0.0019, 0.0958, 0.6768], ["Ti", "8d", 0.1594, 0.6261, 0.8271], ["Si", "4c", 0.0397, 0.25, 0.3926], ["Si", "4c", 0.2997, 0.25, 0.6426], ["Si", "8d", 0.1743, 0.0381, 0.0339]], "relaxed_in": "r²SCAN", "starting_structure": "a calculated one from the Materials Cloud three-dimensional crystals database, as copied in the data set Massive Atomic Diversity"}, "ground_state": {"method": "r²SCAN", "program": "dft", "energy_above_hull_meV_per_atom": 0, "magnetic_order": "none"}, "notes_on_the_results": {"notes": ["No value is given. The calculation needed more memory than a run is given here. For the linear response, the crystal was first relaxed again in PBEsol, where its volume is 1.9% smaller. It's in PBEsol since the DFT code's linear response in r²SCAN could have outlasted the time that we give a run."]}, "run_times": {"this_calculation": ["PBEsol single point (36 atoms, 18 k-points): 14 s on 4 vCPUs (AMD EPYC).", "PBEsol single point (36 atoms, 180 k-points): 22 s on 16 vCPUs (AMD EPYC).", "PBEsol relaxation (36 atoms, 64 k-points, 6 steps): 20 s on 16 vCPUs (AMD EPYC).", "PBEsol DFPT electron–phonon coupling with its ground state, Boltzmann resistivity and Eliashberg equations, out of memory (36 atoms, 108 k-points, 4-point q-mesh): 6.5 h on 60 vCPUs (Intel Xeon).", "Together these used 390 vCPU-hours."]}}